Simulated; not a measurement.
{"formula": "CsPtS2", "space_group": "Cmcm", "property": "effective masses", "method": {"name": "r²SCAN+rVV10 without spin–orbit coupling or phonons, as the bare bands' conductivity masses, averaged over each edge's carriers at 300 K", "program": "The DFT code and BoltzTraP2 26.3.1", "known_error": "We have no test on magnets, whose masses depend strongly on the functional."}, "notes": ["A carrier's mass is the harmonic mean over directions.", "The distance to the next band is the least at one k-point, among the states within 0.1 eV of the edge.", "The masses are averaged over magnetic domains.", "Spin–orbit coupling on its heavy atoms can change the masses markedly.", "The moments are held in their order, which a real crystal may have lost at 300 K. Another order, even of nearly the same energy, can halve or double a heavy mass.", "The remaining notes are on the crystal's structure and ground state.", "r²SCAN+rVV10 can choose the wrong magnetic order, or give one to a crystal that really has none."], "caution": "Some of these results are doubtful; see the notes after them.", "structure": {"cell": {"a": 6.185, "b": 13.271, "c": 6.939}, "sites": [["Cs", "4c", 0, 0.1574, 0.25], ["Pt", "4c", 0, 0.4986, 0.25], ["S", "8f", 0, 0.3861, 0.5018]], "relaxed_in": "r²SCAN+rVV10", "starting_structure": "a calculated one from the Alexandria database"}, "values": {"electron_mass_mₑ": 2.0, "electron_masses_by_direction_mₑ": {"along c": 0.82, "along a": 6.1, "along b": 7.8}, "electron_density_of_states_mass_mₑ": 7.9, "effective_density_of_conduction_states_at_300_K_per_cm3": 5.6e+20, "distance_to_the_next_conduction_band_of_its_spin_eV": 0.0, "hole_mass_mₑ": 0.97, "hole_masses_by_direction_mₑ": {"along c": 0.34, "along a": 9.6, "along b": 12}, "hole_density_of_states_mass_mₑ": 5.3, "effective_density_of_valence_states_at_300_K_per_cm3": 3.1e+20, "distance_to_the_next_valence_band_of_its_spin_eV": 0.01}, "ground_state": {"method": "r²SCAN+rVV10", "program": "dft", "energy_above_hull_meV_per_atom": 151, "magnetic_order": "antiferromagnetic"}, "notes_on_the_results": {"notes": ["The gap of these bands, 0.27 eV, is well under HSE06's, 0.79, but HSE06 can overstate the gaps of such compounds, so either may be the nearer.", "The real crystal may be a metal, without these band edges.", "The magnetic cell is twice as large as the crystal's primitive cell. That folds the bands, so the next band can be the same one, brought from another wavevector.", "The remaining notes are on the crystal's structure and ground state.", "In its magnetic order, a distortion strains the crystal by up to 0.3% and shifts atoms by up to 0.03 Å, which is averaged out in the structure that is given.", "In r²SCAN+rVV10, a gap as narrow as this crystal's is often half the real one, or less."]}, "run_times": {"this_property": ["r²SCAN+rVV10 single point with band energies, 7 runs (16 atoms, 192 k-points, spin-polarised): from 50 s (bands at 2 k-points) to 2.0 min (bands at 320 k-points) on 16 vCPUs (Intel Xeon), summing to 11 min.", "BoltzTraP2, band interpolation and Boltzmann transport (16 atoms, 8 bands, 769 irreducible k-points): 21 s on 4 vCPUs (AMD EPYC).", "Together these used 2.9 vCPU-hours."]}}